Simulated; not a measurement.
{"formula": "La5Ga3", "space_group": "I4/mcm", "property": "Bader charges", "method": {"name": "r²SCAN, with Bader's analysis of the density", "program": "our DFT code", "known_error": "In our tests on over 100 crystals, our DFT code's and VASP's mean charges of an element differed by 0.01 e in the median, and by about 0.3 e at most, in perchlorates, where our DFT code's match a calculation with all the electrons."}, "notes": ["Sites are numbered by element in the order of the structure's list, and are given only where an element's atoms differ by 0.05 e or more.", "A Bader charge is not an oxidation state: in a salt it's usually smaller, and in an alloy it also counts how the atoms share the space.", "Our own script averages the atoms' charges, and gives any maximum of the density on a bond between two like atoms of a non-metal or metalloid to those atoms.", "Electrons between the atoms, as in an electride, count as an atom's unless the density has a maximum there."], "caution": "The crystal's structure or ground state is in some doubt; see the notes after the results.", "values": {"mean_charges_e": {"La": 0.99, "Ga": -1.64}, "charges_of_unlike_sites_e": {"La1": 1.09, "La2": 0.96, "Ga1": -1.9, "Ga2": -1.52}, "mean_basin_volumes_Å3": {"La": 28.5, "Ga": 32.3}}, "structure": {"cell": {"a": 8.101, "c": 14.588}, "sites": [["La", "4c", 0, 0, 0], ["La", "16l", 0.1771, 0.6771, 0.1509], ["Ga", "4a", 0, 0, 0.25], ["Ga", "8h", 0.3859, 0.8859, 0]], "relaxed_in": "r²SCAN", "starting_structure": "a calculated one from the Open Quantum Materials Database"}, "ground_state": {"method": "r²SCAN", "program": "our DFT code", "energy_above_hull_meV_per_atom": 17, "magnetic_order": "ferromagnetic", "kind_of_order_is_decided_in_this_method": false}, "notes_on_the_results": {"notes": ["The remaining notes are on the crystal's structure and ground state.", "The crystal lies 17 meV per atom above another structure of this formula, a measured one (COD 1528254) in space group P4/ncc.", "The magnetic order is undecided, since a rougher run with opposed spins, which are slight within the atomic spheres, ended near or below parallel spins and wasn't followed up. DFT often gives a metal weak moments that the real one lacks, so this one's may not be real."]}, "run_times": {"this_property": ["Our DFT code, r²SCAN single point with Bader charges, 2 runs (16 atoms, 200 k-points, spin-polarised): 38 s to 1.8 min each on 16 vCPUs (Intel Xeon)."]}}